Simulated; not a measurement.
{"formula": "BaAgScS3", "space_group": "P2_1/m", "property": "Seebeck coefficient against doping and temperature", "of": {"carriers": "holes"}, "method": {"name": "Boltzmann equation at a constant relaxation time, on HSE06's bands with spin–orbit coupling, as our own script fitted them to its levels and r²SCAN's", "program": "The DFT code and BoltzTraP2 26.3.1", "known_error": "In our only tests with gaps over 1 eV in r²SCAN, on three oxides and TiCoSb, whose gaps reach 2.2 eV, it fell short of all 14 measured coefficients, typically by a third."}, "notes": ["BoltzTraP2 interpolated the bands from 270 k-points that symmetry leaves distinct, and misses further points near the edges by about 1 meV.", "Each mass is that of one parabolic band with as many holes and the same conductivity or Seebeck coefficient.", "While one sign of carrier conducts, the coefficient depends on how the relaxation time changes with energy, and not on its length. The second set of values has scattering in proportion to the density of states, which in doped crystals missed measurements by more, nearly always falling short, and sometimes had the wrong sign.", "The highest power factor is sought among the dopings of 10¹⁷ to 10²¹ per cm³ that give the coefficient the carriers' own sign, and leave the Fermi level within 0.5 eV of the gap.", "Doping only moves the Fermi level in the static crystal's bands, which is crude at 10²¹ per cm³. Phonon drag and polarons are left out, and whether the crystal can be so doped or so heated isn't calculated.", "The remaining notes are on the crystal's structure and ground state.", "r²SCAN puts Cu's and Ag's filled d levels too high, so such a compound's gap is typically 0.6 to 1.1 eV too narrow, and can close."], "caution": "Some of these results are doubtful; see the notes after them.", "structure": {"cell": {"a": 8.046, "b": 4.003, "c": 9.129, "beta": 107.89}, "sites": [["Ag", "2e", 0.0951, 0.25, 0.0954], ["Ba", "2e", 0.2246, 0.25, 0.756], ["Sc", "2e", 0.6778, 0.25, 0.6514], ["S", "2e", 0.111, 0.25, 0.3723], ["S", "2e", 0.542, 0.25, 0.3586], ["S", "2e", 0.731, 0.25, 0.9525]], "relaxed_in": "r²SCAN", "starting_structure": "a calculated one from the Open Quantum Materials Database"}, "values": {"net_doping_per_cm3": [1e+18, 1e+19, 1e+20, 1e+21], "seebeck_coefficient_microvolt_per_K": {"300 K": [501, 306, 135, 26], "600 K": [599, 402, 212, 52], "900 K": [649, 451, 256, 82]}, "seebeck_coefficient_with_scattering_by_density_of_states_microvolt_per_K": {"300 K": [434, 240, 76, 37], "600 K": [534, 337, 154, 52], "900 K": [596, 398, 209, 63]}, "seebeck_coefficient_by_axis_microvolt_per_K": {"best conducting": {"300 K": [504, 309, 140, 32], "600 K": [608, 411, 222, 57], "900 K": [657, 459, 264, 80]}, "second": {"300 K": [496, 300, 124, -20], "600 K": [576, 378, 185, 22], "900 K": [624, 426, 231, 101]}, "third": {"300 K": [484, 288, 110, -27], "600 K": [557, 359, 165, 5], "900 K": [602, 404, 208, 69]}}, "conductivity_over_relaxation_time_1e18_per_ohm_m_s": {"300 K": [0.035, 0.34, 3.1, 19], "600 K": [0.028, 0.28, 2.6, 18], "900 K": [0.024, 0.23, 2.2, 17]}, "conductivity_over_relaxation_time_by_axis_1e18_per_ohm_m_s": {"best conducting": {"300 K": [0.076, 0.75, 6.9, 49], "600 K": [0.064, 0.64, 6.1, 47], "900 K": [0.056, 0.56, 5.5, 43]}, "second": {"300 K": [0.019, 0.19, 1.7, 5.1], "600 K": [0.014, 0.14, 1.2, 4.8], "900 K": [0.01, 0.1, 0.94, 5.1]}, "third": {"300 K": [0.0092, 0.09, 0.74, 1.4], "600 K": [0.0059, 0.058, 0.49, 1.4], "900 K": [0.004, 0.039, 0.35, 1.5]}}, "undoped_seebeck_coefficient_microvolt_per_K": {"900 K": -339}, "undoped_seebeck_coefficient_with_scattering_by_density_of_states_microvolt_per_K": {"900 K": -662}, "undoped_seebeck_coefficient_by_axis_microvolt_per_K": {"best conducting": {"900 K": -111}, "second": {"900 K": -824}, "third": {"900 K": -47}}, "undoped_conductivity_over_relaxation_time_1e18_per_ohm_m_s": {"900 K": 0.00019}, "undoped_conductivity_over_relaxation_time_by_axis_1e18_per_ohm_m_s": {"best conducting": {"900 K": 0.00035}, "second": {"900 K": 0.00019}, "third": {"900 K": 3.4e-05}}, "undoped_carriers_of_each_sign_per_cm3": {"900 K": 2700000000000000.0}, "fermi_level_below_the_valence_band_top_eV": {"300 K": [-0.09, -0.02, 0.06, 0.25], "600 K": [-0.23, -0.11, 0.02, 0.25], "900 K": [-0.41, -0.23, -0.04, 0.24]}, "conductivity_mass_in_electron_masses": {"300 K": [0.81, 0.82, 0.91, 1.5], "600 K": [1.0, 1.0, 1.1, 1.6], "900 K": [1.2, 1.2, 1.3, 1.7]}, "seebeck_mass_in_electron_masses": {"300 K": [1.1, 1.1, 1.1, 0.86], "600 K": [1.1, 1.1, 1.2, 0.88], "900 K": [1.1, 1.1, 1.1, 0.96]}, "highest_power_factor_over_relaxation_time_1e10_W_per_m_K2_s": {"300 K": 5.7, "600 K": 13, "900 K": 18}, "doping_at_that_power_factor_per_cm3": {"300 K": 1e+20, "600 K": 2e+20, "900 K": 3e+20}, "seebeck_coefficient_at_that_power_factor_microvolt_per_K": {"300 K": 131, "600 K": 161, "900 K": 173}, "gap_of_these_bands_eV": 1.66}, "ground_state": {"method": "r²SCAN", "program": "dft", "energy_above_hull_meV_per_atom": 25, "magnetic_order": "none"}, "notes_on_the_results": {"notes": ["The bands are r²SCAN's, corrected by a fit to HSE06's own levels at 40 k-points. Near the edges the fit misses a point that is left out of it by about 1 meV, on average.", "The bands have a gap of 1.66 eV, against a gap of 1.04 eV in r²SCAN with spin–orbit coupling.", "Within 0.3 eV of their top, the valence bands have maxima at Γ (one valley).", "The undoped values hang on the gap, and the coefficient above all on the assumption that electrons and holes have the same relaxation time. At 900 K they hold only for a perfect crystal, since a real one's defects can outnumber so few carriers. At 900 K the coefficient can be tens of μV/K off, since the sums count no state over 18 kT from the Fermi level. At 300 and 600 K the gap is too wide for the sums to give them.", "The values without an axis are for grains of all orientations side by side. In so low a symmetry the axes are the conductivity's principal ones, which are found anew at each doping and temperature. It can conduct under 5% as well along the third as it does at best, so the coefficient there is of little use."]}, "run_times": {"this_property": ["r²SCAN+SOC single point with band energies, 5 runs (12 atoms, 36 k-points): from 7 s (bands at 6 k-points) to 27 s (bands at 107 k-points) on 16 vCPUs (AMD EPYC), summing to 94 s.", "Gaussian-process model of a hybrid's correction to the bands, 3 runs: 1 s each on 4 vCPUs (AMD EPYC), summing to 3 s.", "HSE06+SOC single point with band energies, 2 runs (12 atoms, 12 k-points, light settings): 86 s (bands at 19 k-points) and 1.9 min (bands at 15 k-points) on 16 vCPUs (AMD EPYC).", "BoltzTraP2, band interpolation and Boltzmann transport (12 atoms, 8 bands, 270 irreducible k-points): 5 s on 4 vCPUs (AMD EPYC).", "BoltzTraP2, band interpolation and search for valleys (12 atoms, 8 bands, 270 irreducible k-points): 3 s on 4 vCPUs (AMD EPYC).", "Together these used 80 vCPU-minutes."]}}